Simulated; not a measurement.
{"formula": "Ca5TiN4F2", "space_group": "Amm2", "property": "Bader charges", "method": {"name": "r²SCAN, with Bader's analysis of the density", "program": "our DFT code", "known_error": "In our tests on over 100 crystals, our DFT code's and VASP's mean charges of an element differed by 0.01 e in the median, and by about 0.3 e at most, in perchlorates, where our DFT code's match a calculation with all the electrons."}, "notes": ["A Bader charge is not an oxidation state: in a salt it's usually smaller, and in an alloy it also counts how the atoms share the space.", "Our own script averages the atoms' charges, and gives any maximum of the density on a bond between two like atoms of a non-metal or metalloid to those atoms.", "The remaining notes are on the crystal's structure and ground state.", "The gap in r²SCAN is typically 20 to 30% too narrow, by our tests."], "structure": {"cell": {"a": 6.901, "b": 9.492, "c": 5.704}, "sites": [["Ca", "2a", 0, 0, 0], ["Ca", "8f", 0.2797, 0.1834, 0.4859], ["Ti", "2b", 0.5, 0, 0.0089], ["N", "4c", 0.2716, 0, 0.2116], ["N", "4e", 0.5, 0.1626, 0.8038], ["F", "4d", 0, 0.1962, 0.7547]], "relaxed_in": "r²SCAN", "starting_structure": "a calculated one from the Alexandria database"}, "values": {"mean_charges_e": {"Ca": 1.46, "Ti": 1.97, "N": -1.88, "F": -0.89}, "mean_basin_volumes_Å3": {"Ca": 13.2, "Ti": 8.8, "N": 20.0, "F": 16.0}}, "ground_state": {"method": "r²SCAN", "program": "our DFT code", "energy_above_hull_meV_per_atom": 106, "magnetic_order": "none"}, "run_times": {"this_property": ["Our DFT code, r²SCAN single point with Bader charges (12 atoms, 192 k-points): 24 s on 4 vCPUs (AMD EPYC)."]}}